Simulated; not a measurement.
{"formula": "ZnBe3Te4", "space_group": "P-43m", "property": "point defect", "of": {"defect": "Li on Be's site"}, "method": {"name": "HSE06 supercell at one k-point, with the atoms held where r²SCAN left them after a search in PBEsol, and corrected for its size", "program": "VASP 6.6.1, with our DFT code for the band gap and the permittivities, and pydefect 0.10.1 for the correction", "known_error": "Only two deep acceptors' levels were checked, which were 0.06 and 0.13 eV deeper than measured."}, "notes": ["Charges from +1 to −1 were calculated, in a supercell of 48 atoms whose images lie 10.0 Å apart. There, at one mean-value k-point, away from Γ, VASP relaxed eight defect structures with PBEsol, and then, with r²SCAN, the best at each charge that the defect held. A relaxation stops, often at its first step in the second functional, once it is predicted to gain under 4 meV more in the first or 8 meV in the second, and that gain is counted. One that runs out of steps may have up to 50 meV left. The size correction (after Kumagai and Oba) uses a static permittivity of 8.8.", "Only the nearest neighbours are listed, so longer bonds may be left out.", "The remaining notes are on the crystal's structure and ground state.", "The gap in r²SCAN is typically 20 to 30% too narrow, by our tests.", "With spin–orbit coupling a gap in r²SCAN is usually too narrow, so it needn't be nearer the real one than the gap without."], "caution": "Some of these results are doubtful; see the notes after them.", "structure": {"cell": {"a": 5.777}, "sites": [["Zn", "1a", 0, 0, 0], ["Be", "3c", 0, 0.5, 0.5], ["Te", "4e", 0.2595, 0.2595, 0.2595]], "relaxed_in": "r²SCAN", "starting_structure": "a calculated one, made by putting other elements into a structure from the Materials Project or the Crystallography Open Database and relaxing it with the learned potential PET-OMat"}, "values": {"host_band_gap_eV": 2.71, "stable_charges": [0, -1], "transition_levels": [{"charges": "0/-1", "above_valence_band_eV": 0.12, "below_conduction_band_eV": 2.59, "kind": "shallow acceptor"}]}, "ground_state": {"method": "r²SCAN", "program": "our DFT code", "energy_above_hull_meV_per_atom": 17, "magnetic_order": "none"}, "notes_on_the_results": {"notes": ["VASP then ran HSE06 on two of the defect's structures and on the perfect cell, with the atoms held. Those are the states that were stable in r²SCAN or might become so, and the hybrid hasn't tested any other charge. The valence-band top is the perfect cell's highest level, moved by r²SCAN's step from its k-point to the true top, and the gap of 2.7 eV is HSE06's by our DFT code. These values leave out spin–orbit coupling, which narrows the ground state's gap by 0.28 eV.", "As the Fermi level rises through the gap, the defect's charge goes from 0 to −1. (0/−1) is shallow: no deeper state of its hole was found, and a hydrogen-like model with a calculated band mass of 0.67 free-electron masses binds it by roughly 0.12 eV. No positive state was found to be stable in the gap.", "Counting from the valence-band top, the study from r²SCAN's energies, in the same gap, has (0/−1) shallow, about 0.12 eV from the valence-band top by a hydrogen-like model.", "At a charge of −1, it has 4 Te at 2.63 Å, where Be had 4 Te at 2.47 Å.", "A shallow level's depth isn't the hybrid's own, since the model takes its mass and permittivity from the study in r²SCAN. HSE06 often makes so wide a gap too narrow, by a few tenths of an eV or, in the widest, by over 2 eV, so levels may lie further from one edge or both than is given, and one just inside the true gap may be missed."]}, "run_times": {"this_property": ["Our DFT code, r²SCAN single point (8 atoms, 54 k-points): 6 s on 4 vCPUs (AMD EPYC).", "Our DFT code, HSE06 single point (8 atoms, 54 k-points): 15 s on 16 vCPUs (AMD EPYC).", "Our DFT code, r²SCAN single point with band energies (8 atoms, 5×5×5 k-mesh, bands at 4 k-points): 8 s on 4 vCPUs (AMD EPYC).", "Our DFT code, r²SCAN DFPT Γ-point phonons, permittivity and Born charges with their ground state (8 atoms, 5×5×5 k-mesh, further k-points of its own for the field's response): 18 s on 16 vCPUs (AMD EPYC).", "pydefect, finite-size charge corrections, 9 runs: 2 to 3 s each on 4 vCPUs (AMD EPYC), summing to 20 s.", "Its runs, timed or not, include those on the perfect crystal, and the semilocal search for the defect's structures."]}}